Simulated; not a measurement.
{"formula": "MnFe4B2P", "space_group": "I4/mcm", "property": "surface energy and work function", "of": {"face": "(1 0 1)", "terminations": ["P, with Fe at 0.29 Å beneath it as cut", "Fe, with B at 0.36 Å beneath it as cut"]}, "method": {"name": "r²SCAN on a slab", "program": "dft", "known_error": "In our r²SCAN tests on four faces of Fe and Ni, work functions were 0.25 to 1.0 eV too low, and Fe's mean surface energy matched measurement; other magnets' are untested."}, "notes": ["The slab was started in the crystal's magnetic order, and no other was tried at the face.", "The surface stress is rough: in our test on one face of a metal, it went from 0.8 to 1.9 N/m with the mesh and the thickness.", "The moments are sizes, for each element's outermost atoms, however deep those lie. Each is within a sphere whose radius is about 0.4 of its atom's shortest bond, so a change in that bond at the face changes the value by that alone.", "The cut breaks 31.1 Fe–Fe (2.63 to 2.91 Å), 18.7 Fe–B (2.15 to 2.21 Å), 12.5 Fe–P (2.34 Å), 12.5 Mn–Fe (2.51 Å), 6.2 Mn–B (2.21 Å) and 3.1 Mn–P (2.56 Å) bonds per nm², for the two new faces together.", "The slab's two sides differ, so its energy and stress are their means, and any pair of numbers is in the order of the terminations.", "The slab is bare and stoichiometric. A learned potential (PET-OMat) chose its cut and starting positions, from which r²SCAN relaxed it, with its middle held. A reconstruction may have been missed, and no other thickness was tried.", "The remaining notes are on the crystal's structure and ground state.", "r²SCAN puts the magnetic metals Cr, Fe and Co too low in energy beside many of their compounds, so one that has been made can seem unstable, most of all where that element is among its competing phases.", "r²SCAN can give a metal moments that are too large, or that the real one lacks, and can choose the wrong order."], "structure": {"cell": {"a": 5.515, "c": 10.255}, "sites": [["Mn", "4c", 0, 0, 0], ["Fe", "16l", 0.1686, 0.6686, 0.1407], ["B", "8h", 0.3829, 0.8829, 0], ["P", "4a", 0, 0, 0.25]], "relaxed_in": "r²SCAN", "starting_structure": "a calculated one from the Materials Project", "slab": {"atoms": 48, "thickness_A": 14.6, "surface_cell": {"a": 5.52, "b": 6.44, "gamma": 115.3}}}, "values": {"mean_surface_energy_J_per_m2": 2.39, "work_function_eV": [4.72, 4.27], "mean_tensile_surface_stress_averaged_over_directions_N_per_m": 1.9, "outer_atoms_move_out_from_slab_middle_A": [{"P": 0.0}, {"Fe": -0.1}], "moment_within_spheres_of_topmost_atoms_μB": [{"Fe": 2.68, "Mn": 3.07}, {"Fe": 2.81, "Mn": 3.42}], "their_moment_within_spheres_in_the_crystal_μB": [{"Fe": 2.19, "Mn": 2.69}, {"Fe": 2.19, "Mn": 2.69}]}, "ground_state": {"method": "r²SCAN", "program": "dft", "energy_above_hull_meV_per_atom": 38, "magnetic_order": "ferromagnetic"}, "notes_on_the_results": {"notes": ["Another cut of this face gives 2.38 J/m²."]}, "run_times": {"this_property": ["The learned potential PET-OMat, first guess at the structure, which DFT may not use (16 atoms): 12 s on 4 vCPUs (AMD EPYC).", "The learned potential PET-OMat, screening and relaxations of candidate slabs, 3 runs (at most 96 atoms): from 85 s (1 face) to 2.5 min (13 faces) on 16 vCPUs, summing to 5.4 min.", "r²SCAN relaxation in a fixed cell, 6 runs (spin-polarised, cell with vacuum): from 39 s (32 atoms, 49 k-points, 6 steps) to 9.6 min (96 atoms, 28 k-points, 8 steps) on 16 vCPUs (AMD EPYC), summing to 22 min.", "r²SCAN single point, 11 runs (spin-polarised): from 62 s (32 atoms, 100 k-points, cell with vacuum) to 8.2 min (96 atoms, 50 k-points, cell with vacuum) on 16 vCPUs, summing to 32 min.", "Together these used 16 vCPU-hours.", "These runs were for 6 cuts of its faces together."]}}